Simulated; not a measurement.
{"formula": "Nb4CuC2S", "space_group": "P-6m2", "property": "relaxed structure and formation energy", "method": {"name": "r²SCAN", "program": "dft", "known_error": "On alloys and other crystals with few anions or none in our tests, it missed measured formation enthalpies by 0.05 eV per atom and volumes by 1.5% on average. Its competing phases and elements may have used any of our builds. Put on one zero, their energies agreed within 0.13 meV per atom in nine of ten, but about one magnetic run in fifty ended in another state."}, "notes": ["A learned potential took the relaxation's first steps, and DFT finished it. No distortion of lower symmetry was looked for, except any that an order of spins or orbitals brings, so the crystal may be unstable against one.", "The hull is built from a list of measured and predicted phases of these elements, in the same method. Most of those were relaxed by a learned potential and then loosely by DFT, which in a few left the potential's cell as it was.", "In our tests the cohesive energies of 22 transition metals missed by 0.4 eV per atom on average, and a compound carries its elements' errors in proportion.", "The states at the Fermi level are averaged over about 0.1 eV.", "A label such as Nb1 counts that element's sites, in the structure's order.", "Our list of phases has no other structure of this formula, so none was compared."], "structure": {"cell": {"a": 3.237, "c": 12.152}, "sites": [["Nb", "2g", 0, 0, 0.3549], ["Nb", "2h", "1/3", "2/3", 0.1646], ["Cu", "1a", 0, 0, 0], ["C", "2i", "2/3", "1/3", 0.2545], ["S", "1d", "1/3", "2/3", 0.5]], "relaxed_in": "r²SCAN", "before_relaxation": {"source": "a calculated one from the Open Quantum Materials Database", "space_group": "P-6m2", "cell": {"a": 3.248, "c": 12.276}, "sites": [["Nb", "2g", 0, 0, 0.355], ["Nb", "2h", "1/3", "2/3", 0.1652], ["Cu", "1a", 0, 0, 0], ["C", "2i", "2/3", "1/3", 0.2546], ["S", "1d", "1/3", "2/3", 0.5]]}}, "values": {"formation_energy_eV_per_atom": -0.606, "energy_above_hull_meV_per_atom": 94, "cohesive_energy_eV_per_atom": 6.58, "band_gap_eV": 0.0, "states_at_fermi_level_per_eV_per_atom": 0.27, "unenhanced_sommerfeld_coefficient_mJ_per_K2_per_mol_of_atoms": 0.63, "density_g_per_cm3": 7.4, "volume_Å3_per_atom": 13.79, "magnetic_order": "none", "dimensions_of_bonding": 3, "is_polar": false, "nearest_neighbours_Å": {"Nb–C": 2.16, "Nb–S": 2.57, "Nb–Cu": 2.74}, "neighbours": {"Nb1": "3 C at 2.23 Å, 3 S at 2.57 Å and 10 Nb (3 at 2.97, 6 at 3.24 and 1 at 3.53 Å) [NbC₃S₃ octahedron, angles 78 to 94°]", "Nb2": "3 C at 2.16 Å, 3 Cu at 2.74 Å and 9 Nb (3 at 2.97 and 6 at 3.24 Å)", "Cu": "6 Nb at 2.74 Å and 6 Cu at 3.24 Å", "C": "6 Nb (3 at 2.16 and 3 at 2.23 Å)", "S": "6 Nb at 2.57 Å"}, "lowest_mixture_of_other_formulas": [{"formula": "Nb2C", "space_group": "Pnma", "share_of_atoms": 0.398, "formation_energy_eV_per_atom": -0.591, "structure_is_from": "the Materials Project"}, {"formula": "Nb6C5", "space_group": "C2/m", "share_of_atoms": 0.258, "formation_energy_eV_per_atom": -0.699, "structure_is_from": "the Materials Project"}, {"formula": "Nb3S4", "space_group": "P6_3/m", "share_of_atoms": 0.219, "formation_energy_eV_per_atom": -1.303, "structure_is_from": "the Materials Project"}, {"formula": "Cu", "share_of_atoms": 0.125}], "energy_above_that_mixture_meV_per_atom": 94}, "notes_on_the_results": {"notes": ["Through its 3 C and 3 S, Nb1 shares a face with 1 Nb, edges with 9 Nb, and corners with 9 Nb (Nb–C/S–Nb 137 to 177°). Through its 3 C, Nb2 shares edges with 3 Nb, and corners with 9 Nb (Nb–C–Nb 97 to 177°). That count leaves out Cu.", "The formation energy is relative to bcc Nb, fcc Cu, graphite and orthorhombic S₈.", "No lower state came from starting with parallel spins."]}, "run_times": {"relaxation_and_ground_state": ["The learned potential PET-MAD, first guess at the structure, which DFT may not use (8 atoms): 12 s on 4 vCPUs (AMD EPYC).", "r²SCAN single point, 5 runs (8 atoms): from 8 s (363 k-points, light settings) to 20 s (900 k-points) on 4 vCPUs (Intel Xeon), summing to 74 s.", "r²SCAN relaxation (8 atoms, 432 k-points, 6 steps): 20 s on 4 vCPUs (Intel Xeon).", "r²SCAN relaxation (8 atoms, 900 k-points, 4 steps): 8 s on 16 vCPUs (Intel Xeon).", "r²SCAN single point with band energies (8 atoms, 576 k-points, bands at 184 k-points): 67 s on 4 vCPUs (Intel Xeon).", "Together these used 14 vCPU-minutes."]}}